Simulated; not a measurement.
{"formula": "Na3NpSn2Se6", "space_group": "C2/m", "property": "magnetic ground state among collinear orders", "method": {"name": "r²SCAN+rVV10", "program": "dft", "known_error": "On compounds of Ce, Yb and the actinides in our tests, it told rightly whether a magnet has a net moment or is an antiferromagnet in 29 of 41, and gave moments to 30 of 43 that have no magnetic order."}, "notes": ["The moments are spins alone, and a site's is that within a sphere whose radius is about 0.4 of its atom's shortest bond.", "A label such as Se1 counts that element's sites, in the structure's order.", "The values with spin–orbit coupling rest on a further run, with no atom moved and the spins started along c. All the others leave it out. A small change in an actinide's spin doesn't show that the coupling matters little.", "A partly filled 5f shell has several states in r²SCAN, and a calculation can end in one that is up to 0.1 eV per atom above the lowest, with another gap and another ranking of the magnetic orders.", "The moments on neptunium are the spins alone, without the orbital moment, which opposes the spin and is usually as large or larger. The real moments on neptunium, and their order, may be quite different, or they may vanish.", "r²SCAN+rVV10 can give a metal moments that are too large, or that the real one lacks, and can choose the wrong order."], "caution": "Some of these results are doubtful; see the notes after them.", "values": {"magnetic_order": "antiferromagnetic", "kind_of_order_is_decided_in_this_method": true, "net_moment_μB_per_formula_unit": 0.0, "site_moments_μB": {"Np": [3.08, -3.08], "Se1": [0.05, -0.05], "Se2": [0.05, -0.05]}, "with_spin_orbit": {"sizes_of_spin_moments_μB": {"Np": 2.9}}, "without_it_on_the_same_k_points": {"sizes_of_spin_moments_μB": {"Np": 3.08}}, "list_of_orders": [{"order": "the ground state's order (spins opposed in all of the Np–Np pairs at 7.20 Å and 2/3 at 7.24 Å)", "energy_meV_per_magnetic_atom": -9.3}, {"order": "spins opposed in none of the Np–Np pairs at 7.20 Å and 2/3 at 7.24 Å", "energy_meV_per_magnetic_atom": -5.3}, {"order": "parallel spins", "energy_meV_per_magnetic_atom": 0}, {"order": "spins opposed in all of the Np–Np pairs at 7.20 Å and none at 7.24 Å", "energy_meV_per_magnetic_atom": 206}]}, "structure": {"cell": {"a": 7.248, "b": 12.543, "c": 7.198, "beta": 109.61}, "sites": [["Na", "2a", 0, 0, 0], ["Na", "4g", 0, 0.3278, 0], ["Np", "2d", 0, 0.5, 0.5], ["Sn", "4h", 0, 0.1654, 0.5], ["Se", "4i", 0.2548, 0, 0.733], ["Se", "8j", 0.2392, 0.3382, 0.733]], "relaxed_in": "r²SCAN+rVV10", "starting_structure": "a calculated one from the Alexandria database"}, "ground_state": {"method": "r²SCAN+rVV10", "program": "dft", "energy_above_hull_meV_per_atom": 22}, "notes_on_the_results": {"notes": ["By their coarse meshes of k-points, the list's energies can be several meV off.", "Spins are opposed in all of the Np–Np pairs at 7.20 Å and in 2/3 at 7.24 Å. The spins form alternating (1 1 −1) layers, 5.3 Å apart. With its spins parallel, the net moment is 2.82 μB per formula unit, which counts the spin outside the spheres too.", "This is the lowest state found from six collinear starts. The list's distances and energies, per Np, are from rougher runs with fewer k-points, on the structure relaxed from parallel spins. With the full k-points, and relaxed only where that promised a gain, this state lies 7.5 meV per Np below parallel spins. Relaxing this order promised next to no gain, so its structure is the one to which the parallel start relaxed. The list leaves out further states, from +208 up.", "The ground state's Fermi level lies about 0.4 eV below a gap of about 0.3 eV, with 2 holes between them for every 24 atoms. r²SCAN puts the filled 5f levels of neptunium too high and the empty ones too low, which can close a gap."]}}